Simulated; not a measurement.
{"material": "amorphous Mg₀.₉Y₀.₁O₁.₀₅ on GaN", "family": "amorphous insulators on GaN and silicon carbide", "design": {"channel": "GaN", "host": "Mg", "guest": "Y", "share": 0.1, "nitrogen": 0}, "what": "one cell of amorphous Mg₀.₉Y₀.₁O₁.₀₅", "formula": "Mg56Y6O65", "method": "Quenched from the melt with the learned potential PET-MAD, which also gave the vibrations, and relaxed with its cell in r²SCAN (our DFT code). The gap with vibrations is from one snapshot, so its difference from the gap at rest is noisy. A gap is at Γ. It passes over one filled level for every 20 anions, and up to as many empty ones that are spread over fewer than ten atoms. The optical permittivity is from r²SCAN in VASP.", "check_against_measurements": {"summary": "Barriers for holes were compared with 18 photoemission values from three groups, mostly of simple oxides on GaN. A change of insulator within one group's values was 0.63 eV off, against 1.03 eV for predicting no change, but among the metal oxides alone it was hardly better than predicting no change. Barriers for electrons failed the same check (1.6 eV off, no better than no change), and oxynitrides, the interface's own dipole and the other properties are unchecked.", "properties": {"barrier for holes": {"bar": "missed, with an error in a change of 0.63 eV, where 0.5 was allowed and predicting no change gives 1.03", "least_change_taken_as_resolved": "0.65 eV"}}, "failed": {"barrier for electrons": "an error in a change of 1.63 eV, against a bar of 0.50 and 1.60 for predicting no change"}}, "known_limit": "Against 12 measured cases on GaN and SiC, ten of this method's conduction edges were within about 0.8 eV, as often high as low. MgO's was about 3 eV too low, and that of an oxide of Al and Ti 1.5 eV too high. So a change in the barrier for electrons between insulators was no better than predicting none.", "caveats": ["By our own rule, a cell is partly crystallised if its cations' strongest Bragg peak is over half a perfect crystal's. Glassy ones have 0.15 to 0.4 of it, and some lie between.", "The hybrid's gaps of these glasses can miss those of real films by about 2 eV either way. Silica's is 9.9 eV against a measured 8.9 (Afanas'ev and Stesmans, 2000), and MgO's barriers on GaN are 2.3 eV for holes and 0.1 for electrons, against a measured 1.2 and 2.8 (Supardan and colleagues, 2019)."], "quench_ps": 14.1, "partly_crystallised": false, "density_g_cm3": 3.245, "optical_permittivity_zz": 3.053, "gap_ev": {"r2scan": 3.517, "hse06": 4.453, "dielectric_dependent_pbe0": 5.909, "dielectric_dependent_pbe0_with_vibrations": 5.747}, "cations": {"Mg": {"anions_around": 4.429, "median_bond_angstrom": 2.014}, "Y": {"anions_around": 6.5, "median_bond_angstrom": 2.328}}, "largest_force_left_ev_angstrom": 0.036, "structure_from_learned_potential": {"lattice_angstrom": [[11.466, 0.0, 0.0], [0.0, 11.466, 0.0], [0.0, 0.0, 11.466]], "sites_fractional": [["Mg", 0.4421, 0.7163, 0.4035], ["O", 0.3739, 0.1039, 0.7338], ["O", 0.1306, 0.4111, 0.7331], ["Mg", 0.9883, 0.4682, 0.6469], ["Mg", 0.0958, 0.3936, 0.4111], ["Mg", 0.2698, 0.8988, 0.4329], ["O", 0.5414, 0.0046, 0.8954], ["Mg", 0.2466, 0.7328, 0.2339], ["Y", 0.5563, 0.9501, 0.347], ["O", 0.9528, 0.7744, 0.4707], ["O", 0.227, 0.7294, 0.8153], ["O", 0.2981, 0.7429, 0.4938], ["Mg", 0.9713, 0.7167, 0.6425], ["O", 0.2137, 0.9041, 0.2661], ["Mg", 0.1709, 0.085, 0.9735], ["O", 0.4566, 0.2658, 0.9726], ["Mg", 0.9021, 0.206, 0.8114], ["O", 0.8406, 0.0432, 0.2137], ["O", 0.2543, 0.1764, 0.2886], ["Y", 0.2766, 0.3876, 0.6047], ["O", 0.1296, 0.2608, 0.5213], ["Mg", 0.62, 0.562, 0.9701], ["Mg", 0.3454, 0.6823, 0.93], ["O", 0.8943, 0.0758, 0.9345], ["O", 0.408, 0.8648, 0.728], ["O", 0.7571, 0.6568, 0.9278], ["O", 0.2377, 0.7353, 0.061], ["Y", 0.1423, 0.5263, 0.1223], ["Mg", 0.6262, 0.2868, 0.9526], ["Mg", 0.3564, 0.2422, 0.8398], ["O", 0.8814, 0.3309, 0.6778], ["O", 0.7198, 0.433, 0.3578], ["Mg", 0.5946, 0.8819, 0.0891], ["Mg", 0.4153, 0.1996, 0.3482], ["Mg", 0.3619, 0.863, 0.0921], ["O", 0.8495, 0.2679, 0.198], ["Mg", 0.7168, 0.0561, 0.9335], ["Mg", 0.3872, 0.3911, 0.0803], ["Mg", 0.1789, 0.1067, 0.718], ["O", 0.0725, 0.1116, 0.1162], ["Mg", 0.3131, 0.0358, 0.217], ["Y", 0.896, 0.5092, 0.9132], ["O", 0.9406, 0.4627, 0.465], ["Mg", 0.582, 0.3406, 0.3474], ["Mg", 0.8598, 0.6208, 0.465], ["Mg", 0.1822, 0.1206, 0.4385], ["O", 0.4824, 0.9912, 0.1707], ["O", 0.0667, 0.3817, 0.2464], ["Mg", 0.6602, 0.5898, 0.3105], ["O", 0.9442, 0.8443, 0.1983], ["Mg", 0.0167, 0.9379, 0.5358], ["O", 0.5171, 0.8367, 0.5005], ["Mg", 0.3552, 0.978, 0.854], ["O", 0.6311, 0.5988, 0.1394], ["O", 0.4158, 0.7688, 0.2435], ["O", 0.9994, 0.1058, 0.7043], ["O", 0.123, 0.6402, 0.2976], ["Mg", 0.1729, 0.5777, 0.7583], ["O", 0.55, 0.6171, 0.7098], ["Mg", 0.556, 0.1103, 0.7626], ["O", 0.6532, 0.1561, 0.0546], ["Mg", 0.0604, 0.9767, 0.2373], ["O", 0.7406, 0.8922, 0.0042], ["O", 0.6076, 0.161, 0.3452], ["O", 0.6935, 0.4304, 0.889], ["Mg", 0.7135, 0.16, 0.2056], ["Mg", 0.4621, 0.6359, 0.1386], ["O", 0.0297, 0.045, 0.3934], ["Mg", 0.5903, 0.5409, 0.5521], ["Mg", 0.3761, 0.4563, 0.3376], ["O", 0.1762, 0.9752, 0.8374], ["O", 0.704, 0.8236, 0.7397], ["Mg", 0.1944, 0.859, 0.7087], ["O", 0.699, 0.1941, 0.8153], ["O", 0.091, 0.5602, 0.9271], ["O", 0.9538, 0.3218, 0.9356], ["O", 0.1939, 0.2085, 0.859], ["O", 0.3181, 0.0228, 0.0308], ["O", 0.384, 0.03, 0.4139], ["O", 0.4457, 0.5391, 0.9583], ["O", 0.329, 0.5383, 0.1868], ["O", 0.5117, 0.5639, 0.3979], ["O", 0.2142, 0.3629, 0.051], ["Mg", 0.6787, 0.8268, 0.5626], ["Mg", 0.4555, 0.4959, 0.786], ["O", 0.6503, 0.3838, 0.5922], ["Mg", 0.3981, 0.7094, 0.6492], ["Mg", 0.1596, 0.2567, 0.1753], ["Mg", 0.5195, 0.274, 0.5944], ["Y", 0.8835, 0.4446, 0.2518], ["O", 0.3285, 0.5538, 0.6864], ["O", 0.5702, 0.1079, 0.5961], ["Mg", 0.7231, 0.3495, 0.7405], ["Mg", 0.7192, 0.6472, 0.7253], ["Y", 0.7958, 0.7105, 0.118], ["O", 0.2398, 0.4739, 0.4407], ["O", 0.1981, 0.9849, 0.5672], ["O", 0.9224, 0.5557, 0.0991], ["O", 0.8435, 0.2066, 0.4675], ["Mg", 0.5529, 0.8412, 0.8289], ["O", 0.9666, 0.8391, 0.9388], ["Mg", 0.812, 0.808, 0.8724], ["Mg", 0.1228, 0.3566, 0.8968], ["Mg", 0.9281, 0.2007, 0.0587], ["Mg", 0.7971, 0.367, 0.5029], ["O", 0.4307, 0.3232, 0.4642], ["O", 0.8838, 0.5911, 0.7289], ["Mg", 0.1766, 0.6277, 0.4684], ["O", 0.0194, 0.8628, 0.69], ["Mg", 0.8139, 0.9035, 0.3095], ["O", 0.8312, 0.6393, 0.2992], ["Mg", 0.9727, 0.2152, 0.5813], ["Mg", 0.1095, 0.7449, 0.9414], ["Mg", 0.7034, 0.1125, 0.4896], ["Mg", 0.8954, 0.951, 0.0626], ["O", 0.4564, 0.3352, 0.2328], ["O", 0.7306, 0.9501, 0.4508], ["O", 0.4789, 0.7838, 0.9899], ["O", 0.4321, 0.3395, 0.7243], ["O", 0.6746, 0.8315, 0.2349], ["Mg", 0.9142, 0.1545, 0.3223], ["O", 0.7188, 0.6565, 0.544], ["Mg", 0.4268, 0.9958, 0.5948], ["O", 0.0892, 0.6071, 0.6092], ["Mg", 0.9853, 0.7269, 0.3086], ["Mg", 0.9998, 0.9703, 0.8194], ["Mg", 0.4848, 0.1073, 0.0389]]}, "structure_after_r2scan": {"lattice_angstrom": [[11.495, 0.114, 0.081], [0.114, 11.719, 0.114], [0.081, 0.114, 11.151]], "sites_fractional": [["Mg", 0.4448, 0.7289, 0.4107], ["O", 0.3662, 0.1059, 0.7373], ["O", 0.126, 0.412, 0.7307], ["Mg", 0.9887, 0.4729, 0.6397], ["Mg", 0.0987, 0.3945, 0.4073], ["Mg", 0.2758, 0.9025, 0.4365], ["O", 0.5442, 0.0086, 0.8872], ["Mg", 0.2396, 0.7401, 0.2326], ["Y", 0.5649, 0.9641, 0.3486], ["O", 0.92, 0.7763, 0.4698], ["O", 0.2457, 0.7198, 0.8048], ["O", 0.2983, 0.7475, 0.5044], ["Mg", 0.9727, 0.7266, 0.6315], ["O", 0.2153, 0.9091, 0.2676], ["Mg", 0.1691, 0.0767, 0.9773], ["O", 0.457, 0.2556, 0.9728], ["Mg", 0.8968, 0.2021, 0.8115], ["O", 0.8478, 0.037, 0.2221], ["O", 0.2639, 0.1861, 0.2765], ["Y", 0.2767, 0.3775, 0.6052], ["O", 0.1347, 0.2596, 0.5186], ["Mg", 0.6186, 0.5632, 0.9748], ["Mg", 0.3544, 0.6781, 0.9423], ["O", 0.8934, 0.0703, 0.9355], ["O", 0.4051, 0.8702, 0.7245], ["O", 0.7581, 0.6518, 0.9204], ["O", 0.233, 0.7398, 0.0572], ["Y", 0.1418, 0.5295, 0.1177], ["Mg", 0.6262, 0.2839, 0.9624], ["Mg", 0.3457, 0.2388, 0.8489], ["O", 0.8824, 0.3343, 0.682], ["O", 0.7177, 0.439, 0.3625], ["Mg", 0.5926, 0.8577, 0.1001], ["Mg", 0.4227, 0.2074, 0.3389], ["Mg", 0.3625, 0.8616, 0.0927], ["O", 0.8489, 0.2638, 0.2013], ["Mg", 0.7136, 0.0513, 0.9316], ["Mg", 0.388, 0.3949, 0.0707], ["Mg", 0.1835, 0.1012, 0.7187], ["O", 0.0743, 0.1157, 0.12], ["Mg", 0.3173, 0.0373, 0.2193], ["Y", 0.8936, 0.5071, 0.9063], ["O", 0.9413, 0.4553, 0.4642], ["Mg", 0.5907, 0.3434, 0.3347], ["Mg", 0.8519, 0.6138, 0.4801], ["Mg", 0.1941, 0.1251, 0.4324], ["O", 0.4859, 0.9806, 0.17], ["O", 0.0687, 0.3843, 0.2397], ["Mg", 0.6696, 0.6074, 0.3287], ["O", 0.9487, 0.8395, 0.2015], ["Mg", 0.0247, 0.9755, 0.5592], ["O", 0.5146, 0.8537, 0.4959], ["Mg", 0.3583, 0.9772, 0.8563], ["O", 0.6351, 0.6092, 0.1452], ["O", 0.4093, 0.7648, 0.2422], ["O", 0.9983, 0.0988, 0.6942], ["O", 0.1262, 0.6426, 0.3024], ["Mg", 0.1745, 0.5741, 0.7551], ["O", 0.541, 0.6147, 0.7083], ["Mg", 0.5463, 0.13, 0.7679], ["O", 0.6547, 0.148, 0.058], ["Mg", 0.058, 0.9763, 0.2407], ["O", 0.7362, 0.8863, 0.0059], ["O", 0.6099, 0.1663, 0.3443], ["O", 0.6942, 0.4276, 0.9], ["Mg", 0.7211, 0.1539, 0.2076], ["Mg", 0.4683, 0.616, 0.1877], ["O", 0.0386, 0.0531, 0.3977], ["Mg", 0.5734, 0.5376, 0.5459], ["Mg", 0.3737, 0.4512, 0.3357], ["O", 0.1756, 0.9673, 0.8429], ["O", 0.701, 0.8178, 0.7319], ["Mg", 0.2067, 0.86, 0.7057], ["O", 0.7004, 0.1968, 0.8163], ["O", 0.0832, 0.5723, 0.9181], ["O", 0.9491, 0.318, 0.9355], ["O", 0.183, 0.2011, 0.86], ["O", 0.3207, 0.0231, 0.0309], ["O", 0.3815, 0.0401, 0.4085], ["O", 0.4482, 0.5313, 0.9556], ["O", 0.3238, 0.5328, 0.1819], ["O", 0.5006, 0.5726, 0.3803], ["O", 0.2157, 0.3693, 0.0367], ["Mg", 0.6775, 0.8259, 0.553], ["Mg", 0.455, 0.4868, 0.7842], ["O", 0.6472, 0.3904, 0.5987], ["Mg", 0.3821, 0.7035, 0.6703], ["Mg", 0.161, 0.2609, 0.1647], ["Mg", 0.524, 0.2797, 0.5904], ["Y", 0.8816, 0.4403, 0.2516], ["O", 0.3287, 0.5399, 0.6766], ["O", 0.5669, 0.1165, 0.5976], ["Mg", 0.723, 0.3516, 0.7471], ["Mg", 0.7073, 0.6477, 0.7176], ["Y", 0.8045, 0.705, 0.1196], ["O", 0.2392, 0.4697, 0.4411], ["O", 0.2056, 0.9918, 0.5715], ["O", 0.919, 0.5474, 0.0927], ["O", 0.8435, 0.2092, 0.4725], ["Mg", 0.5515, 0.8491, 0.8231], ["O", 0.9609, 0.8332, 0.9366], ["Mg", 0.8065, 0.8038, 0.8693], ["Mg", 0.115, 0.3477, 0.893], ["Mg", 0.9281, 0.1952, 0.0597], ["Mg", 0.7954, 0.3676, 0.5077], ["O", 0.435, 0.3287, 0.4585], ["O", 0.8692, 0.5936, 0.6938], ["Mg", 0.1901, 0.6241, 0.4719], ["O", 0.031, 0.8615, 0.6887], ["Mg", 0.8229, 0.8937, 0.3274], ["O", 0.8419, 0.6294, 0.3008], ["Mg", 0.9771, 0.2254, 0.5808], ["Mg", 0.1126, 0.7473, 0.9297], ["Mg", 0.706, 0.1163, 0.4966], ["Mg", 0.8881, 0.9437, 0.0664], ["O", 0.4668, 0.345, 0.2222], ["O", 0.7314, 0.9594, 0.4578], ["O", 0.4779, 0.7904, 0.9801], ["O", 0.4327, 0.3297, 0.7289], ["O", 0.681, 0.8248, 0.2509], ["Mg", 0.9172, 0.1528, 0.3262], ["O", 0.6915, 0.6556, 0.5148], ["Mg", 0.429, 0.002, 0.5967], ["O", 0.0873, 0.6114, 0.6063], ["Mg", 0.9844, 0.7217, 0.3188], ["Mg", 0.0005, 0.965, 0.8222], ["Mg", 0.4899, 0.0975, 0.0377]]}, "run_times": ["r²SCAN and HSE06 on the channel's crystal in our DFT code (4 atoms): 11 s on 16 vCPUs (Intel Xeon).", "melt, quench and vibrations of the glass with PET-MAD, 6 runs (127 atoms): 1,212 to 2,663 s each on 4 vCPUs (AMD EPYC, Intel Xeon).", "r²SCAN relaxation of the glass in our DFT code, 6 runs (127 atoms): 217 to 821 s each on 16 vCPUs (Intel Xeon).", "levels of the glass in our DFT code, once with HSE06 and twice with dielectric-dependent PBE0, 6 runs (127 atoms): 315 to 1,377 s each on 16 vCPUs (AMD EPYC, Intel Xeon).", "melt and quench of the insulator on the channel with PET-MAD, 10 runs (310 atoms): 1,360 to 2,900 s each on 16 vCPUs (AMD EPYC, Intel Xeon).", "r²SCAN relaxation of the stack in our DFT code, 10 runs (400 atoms): 349 to 576 s each on 16 vCPUs (AMD EPYC, Intel Xeon)."]}